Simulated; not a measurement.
{"formula": "Ca4As2O", "space_group": "I4/mmm", "property": "orbital make-up of the electronic states", "method": {"name": "r²SCAN, with Löwdin's projections of the states", "program": "our DFT code", "known_error": "In our tests on 61 crystals, our DFT code and VASP agreed within 0.05 eV on a centre and 1 point on a share nine times in ten, but another choice of orbitals often changes a share by 10 to 60% of itself, and typically moves a centre by 0.1 eV, or by 0.3 for an early metal's d and 0.7 for a metal's p."}, "notes": ["Our DFT code projects the states on free atoms' orbitals, made orthogonal by Löwdin's method, and our own script averages over energy, so counts and shares are approximate.", "A shell's centre is the mean energy of the middle 80% of its filled states, over all its element's atoms, and its marks are the means around their 10% and 90% points. Its count includes its share of the bonds, so a formally empty shell has one too.", "What a shell has below the lowest energy that is counted, as in the 2s bands of N, O and F, is left out, so its count can be short.", "Energies are from the valence-band top, and states are counted down to −12 eV, or −17 for As 4s. A shell may have gaps between its marks, so its centre is a mean and needn't be a level. Weight in a distant band can pull a mark far out, and the centre too.", "The shares of the highest filled and the lowest empty state are means over any states that are degenerate with them. Those within 0.3 eV can differ, since a flatter band nearby can outweigh that state.", "The rest of the states lies in shells that aren't named, such as most elements' outer s, or in no orbital, as between the atoms. Most metals' empty p shells aren't projected on, so their neighbours' counts and shares take in part of that weight.", "The empty d shell of Ca is projected on for the shares, and not for the counts.", "The d shell of Ca is wide enough to take in part of the neighbours' states, so its weight in the filled states can be too high.", "The remaining notes are on the crystal's structure and ground state.", "The gap in r²SCAN is typically 20 to 30% too narrow, by our tests."], "values": {"filled_shells": {"As 4s": {"electrons_per_atom": 1.8, "centre_eV": -9.38, "lower_mark_eV": -9.6, "upper_mark_eV": -9.1}, "As 4p": {"electrons_per_atom": 5.0, "centre_eV": -1.28, "lower_mark_eV": -2.2, "upper_mark_eV": -0.6}, "O 2p": {"electrons_per_atom": 5.4, "centre_eV": -3.74, "lower_mark_eV": -4.2, "upper_mark_eV": -2.8}}, "shares_within_0.3_eV_of_the_valence_band_top_percent": {"As 4p": 82, "Ca 3d": 11, "O 2p": 4, "the rest": 3}, "shares_within_0.3_eV_of_the_conduction_band_bottom_percent": {"Ca 3d": 88, "As 4p": 3, "the rest": 8}, "shares_of_the_highest_filled_state_percent": {"As 4p": 82, "Ca 3d": 9, "O 2p": 6, "the rest": 2}, "shares_of_the_lowest_empty_state_percent": {"Ca 3d": 92, "the rest": 8}}, "structure": {"cell": {"a": 4.535, "c": 15.385}, "sites": [["Ca", "4c", 0, 0.5, 0], ["Ca", "4e", 0, 0, 0.1713], ["As", "4e", 0, 0, 0.363], ["O", "2a", 0, 0, 0]], "relaxed_in": "r²SCAN", "starting_structure": "a calculated one from the Materials Project"}, "ground_state": {"method": "r²SCAN", "program": "our DFT code", "energy_above_hull_meV_per_atom": 0, "magnetic_order": "none"}, "run_times": {"this_property": ["Our DFT code, r²SCAN single point with density of states, 2 runs (7 atoms, 6×6×6 k-mesh, 13×13×13 k-mesh for the density of states): 5 to 6 s each on 16 vCPUs (AMD EPYC).", "Of these, the runs added for the analysis of the shells used 96 vCPU-seconds.", "Of these, the runs added for the analysis of the band edges used 80 vCPU-seconds."]}}